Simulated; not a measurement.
{"formula": "ThPdBeSi2", "space_group": "I-4m2", "property": "band gap", "method": {"name": "HSE06, without phonons or spin–orbit coupling", "program": "dft", "known_error": "In our tests HSE06 closed several narrow gaps, of up to 0.3 eV, and an optical one of 0.75 eV. A zero can also be false where the real crystal has a lower symmetry."}, "values": {"band_gap_eV": 0.0, "band_gap_with_spin_orbit_eV": null}, "structure": {"cell": {"a": 4.095, "c": 9.997}, "sites": [["Th", "2a", 0, 0, 0], ["Pd", "2c", 0, 0.5, 0.25], ["Be", "2d", 0, 0.5, 0.75], ["Si", "4e", 0, 0, 0.3799]], "relaxed_in": "r²SCAN", "starting_structure": "a calculated one from the Alexandria database"}, "ground_state": {"method": "r²SCAN", "program": "dft", "energy_above_hull_meV_per_atom": 11, "band_gap_eV": 0.0, "band_gap_with_spin_orbit_eV": 0.0, "magnetic_order": "none"}, "notes_on_the_results": {"notes": ["HSE06 with spin–orbit coupling wasn't run, since so plain a metal would have no gap with it either."]}, "run_times": {"this_property": ["HSE06 single point with band energies (5 atoms, 243 k-points, bands at 8 k-points): 21 s on 16 vCPUs (Intel Xeon)."]}}